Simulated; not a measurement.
{"formula": "SrCa3Mn2O8", "space_group": "P4mm", "property": "electronic permittivity and Born charges", "method": {"name": "HSE06 perturbation theory, with the ions held, on the structure from r²SCAN+U (U = 1.7 eV on Mn), in its magnetic order and averaged over that order's domains", "program": "dft", "known_error": "In our tests of HSE06 on 15 magnetic insulators, beside four in which it gave no value or didn't finish, the electronic permittivity was typically 6% from the measured one, and no crystal's mean error was much over 10%, except in two compounds of Eu, whose values were 20 and 51% too high."}, "notes": ["The indices and the reflectance, at normal incidence, hold well below the gap and above the vibrations, and the polarisability is by Clausius and Mossotti's relation. A single permittivity is a mean over directions, and the single index and the reflectance follow from the mean electronic permittivity. The principal indices are listed lowest first, and the birefringence is their spread.", "Tensors have x along a and y in the plane of a and b, and a Born tensor is that of the atom at its site's listed position, with a row for each direction of the field. An element's sites are numbered in the structure's order.", "The structure's stability wasn't tested in HSE06.", "The remaining notes are on the crystal's structure and ground state.", "In our tests on oxides, the gap in r²SCAN with a U missed measured ones by 0.5 eV on average, and was about as often too wide as too narrow.", "r²SCAN+U can choose the wrong magnetic order, or give one to a crystal that really has none."], "caution": "Some of these results are doubtful; see the notes after them.", "structure": {"cell": {"a": 3.717, "c": 11.996}, "sites": [["Sr", "1a", 0, 0, 0], ["Ca", "1a", 0, 0, 0.2929], ["Ca", "1b", 0.5, 0.5, 0.4995], ["Ca", "1b", 0.5, 0.5, 0.786], ["Mn", "1a", 0, 0, 0.6413], ["Mn", "1b", 0.5, 0.5, 0.1516], ["O", "1a", 0, 0, 0.4817], ["O", "1a", 0, 0, 0.8003], ["O", "1b", 0.5, 0.5, 0.3108], ["O", "1b", 0.5, 0.5, 0.9857], ["O", "2c", 0.5, 0, 0.1535], ["O", "2c", 0.5, 0, 0.6422]], "relaxed_in": "r²SCAN+U (U = 1.7 eV on Mn)", "starting_structure": "a calculated one from the Materials Project"}, "values": {"electronic_permittivity": 4.95, "refractive_index": 2.22, "principal_refractive_indices": [2.193, 2.239, 2.239], "birefringence": 0.046, "reflectance_below_the_gap": 0.144, "electronic_polarisability_Å3_per_formula_unit": 22.5, "electronic_permittivity_tensor": [[5.01, 0, 0], [0, 5.01, 0], [0, 0, 4.81]], "born_charges_e": [{"site": "Sr", "mean": 2.5, "tensor": [[2.4, 0, 0], [0, 2.4, 0], [0, 0, 2.7]]}, {"site": "Ca1", "mean": 2.45, "tensor": [[2.33, 0, 0], [0, 2.33, 0], [0, 0, 2.7]]}, {"site": "Ca2", "mean": 2.49, "tensor": [[2.34, 0, 0], [0, 2.34, 0], [0, 0, 2.77]]}, {"site": "Ca3", "mean": 2.5, "tensor": [[2.38, 0, 0], [0, 2.38, 0], [0, 0, 2.75]]}, {"site": "Mn1", "mean": 5.57, "tensor": [[6.24, 0, 0], [0, 6.24, 0], [0, 0, 4.22]]}, {"site": "Mn2", "mean": 5.56, "tensor": [[6.36, 0, 0], [0, 6.36, 0], [0, 0, 3.98]]}, {"site": "O1", "mean": -2.44, "tensor": [[-1.79, 0, 0], [0, -1.79, 0], [0, 0, -3.73]]}, {"site": "O2", "mean": -2.41, "tensor": [[-1.8, 0, 0], [0, -1.8, 0], [0, 0, -3.64]]}, {"site": "O3", "mean": -2.38, "tensor": [[-1.77, 0, 0], [0, -1.77, 0], [0, 0, -3.6]]}, {"site": "O4", "mean": -2.45, "tensor": [[-1.91, 0, 0], [0, -1.91, 0], [0, 0, -3.52]]}, {"site": "O5", "mean": -2.86, "tensor": [[-1.65, 0, 0], [0, -5.78, 0], [0, 0, -1.14]]}, {"site": "O6", "mean": -2.84, "tensor": [[-5.7, 0, 0], [0, -1.65, 0], [0, 0, -1.16]]}]}, "ground_state": {"method": "r²SCAN+U", "program": "dft", "energy_above_hull_meV_per_atom": 14, "magnetic_order": "antiferromagnetic"}, "notes_on_the_results": {"notes": ["Where the gap without exact exchange is narrow or closed, as it is here, HSE06's electronic permittivity can be far off."]}, "run_times": {"this_property": ["HSE06 single point (28 atoms, 24 k-points, spin-polarised): 45 s on 16 vCPUs (AMD EPYC).", "HSE06 DFPT permittivity and Born charges with their ground state (28 atoms, 24 k-points, further k-points of its own for the field's response, spin-polarised): 11 min on 32 vCPUs (AMD EPYC).", "Together these used 6.2 vCPU-hours."]}}